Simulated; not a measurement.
{"reaction": "TiCp(OMe)3 + SiH4 → TiCpH(OMe)2 + SiH3(OMe)", "what": "Exchange of OMe in (cyclopentadienyl)trimethoxotitanium with SiH4, giving the hydride and SiH3–OMe, in the gas", "ligands": {"Cp": "cyclopentadienyl", "OMe": "methoxo"}, "about": "Each species is calculated as one uncharged molecule in vacuum, in its lowest form found, whatever its form in a real solid, liquid or vapour. Molecules are chosen to fill series, and some have never been made.", "series": ["Exchange of OMe in Ti(OMe)3Z with SiH4, giving the hydride and SiH3–OMe, in the gas", "Exchange of OMe in TiCp(OMe)3 with a co-reactant, in the gas"], "method": {"program": "The DFT code, in Gaussian basis sets, with all electrons and scalar relativity (X2C).", "structures": "Shapes, conformers and spins were searched with the learned potential OrbMol-v2. The lowest few of each spin were then relaxed in PBE0-D3(BJ), which also gave the harmonic vibrations. That used x2c-TZVPPall on C and H, and the energies' basis on other atoms.", "energies": "Single points on those structures, each with a search for lower electronic states, in x2c-TZVPPall (quadruple zeta from K on) with added diffuse functions, and with no counterpoise correction. Open shells are unrestricted, and so is a singlet where that lowers it. Each species has the spin that is lowest in ωB97M-V, which is the main method. ωB97M(2) is a double hybrid.", "CCSD(T)": "On restricted Hartree–Fock orbitals, in x2c-TZVPPall, plus MP2's change on going to x2c-QZVPPall with added diffuse functions. Hf to Hg instead have cc-pwCVTZ-PP and cc-pwCVQZ-PP, with core potentials. The valence is correlated, with any shells just under it, and the rest is frozen. It isn't extrapolated to a complete basis.", "thermal_terms": "An ideal gas at 1 bar, of rigid rotors with PBE0-D3(BJ)'s unscaled harmonic vibrations. The entropy of modes under about 100 cm⁻¹ is damped by Grimme's formula. Only one conformer counts, so entropies and free energies of floppy molecules are rough. All the methods share these terms, and the spin–orbit shift.", "charges_and_bond_orders": "Intrinsic charges and spin populations come from the DFT code's own form of intrinsic atomic orbitals, and bond orders are Wiberg–Mayer indices in similar orbitals.", "spin_orbit_coupling": "Only degenerate radicals' first-order lowering is counted, from their PBE0 orbitals, or for a free atom from the DFT code's built-in PBE atom."}, "check_against_measurements": "This reaction counts as unchecked, as the check had too few cases like it. On 30 measured exchange enthalpies (nearly all the mean, per ligand, of replacing all of a centre's halides, methyls or hydrides with HF or water), ωB97M-V is off by a mean of 5 kJ/mol (11%), and passes the marks that were set beforehand.", "check_of_the_search": "Of 139 random reactions that were searched again, with 2.5 times the effort and other random starts, 0 of 263 species and 2 of 32 saddles came out over 4 kJ/mol lower. The largest fall in a barrier was 41 kJ/mol (13%). The reaction enthalpies moved by a mean of 0.1 kJ/mol (0.04%). That leaves out 1 whose repeat hadn't ended.", "products_less_reactants": {"enthalpy_at_298_K_kJ_per_mol": {"ωB97M-V": 32.4, "PBE0-D3(BJ)": 43.2, "r²SCAN-D4": 52.9, "ωB97M(2)": 40.0, "CCSD(T)": 38.2}, "agreement": "The 5 values agree on its sign. They span 21 kJ/mol, or 63% of ωB97M-V's.", "its_parts_kJ_per_mol": {"ωB97M-V electronic energy": 31.4, "spin–orbit shift": 0.0, "PBE0-D3(BJ) zero-point energy": 4.1, "heating to 298 K": -3.1}, "PBE0-D3(BJ)_entropy_at_298_K_J_per_mol_K": 20, "ωB97M-V_Gibbs_energy_at_1_bar_kJ_per_mol": {"298 K": 26, "500 K": 21, "700 K": 16}, "D3(BJ)_dispersion's_part_of_PBE0's_value_kJ_per_mol": 6.1}, "barrier": {"path": "One step, in the reactant's spin, in which one molecule of silane passes a hydrogen to the centre and takes the ligand, through a four-membered ring. No other mechanism was searched, and one may be faster.", "search": "It's the lowest found in 40 tries with the learned potential OrbMol-v2, refined in PBE0-D3(BJ). Only the potential's own saddle, which lies close by, was followed downhill to both sides.", "check_against_measurements": "This kind of step is unchecked, as the check had no such case. A check on 9 measured activation energies (of β-hydride elimination from alkyls of B, Al and Ga, and of the decay of SiH4, Si2H6 and GeH4) missed its marks, as only 5 gave a saddle in PBE0. With ωB97M-V added for such saddles, 9 of the same cases give one, and ωB97M-V is off by a mean of 10 kJ/mol (6.3%), and most on Si2H6, whose saddle lies under its products. Its changes between like molecules are 83% off, and too few are clear for a verdict.", "from_the_separate_reactants_to_the_saddle_without_tunnelling": {"enthalpy_at_298_K_kJ_per_mol": {"ωB97M-V": 46.0, "PBE0-D3(BJ)": 42.3, "r²SCAN-D4": 44.5, "ωB97M(2)": 43.9, "CCSD(T)": 42.5}, "agreement": "The 5 values agree on its sign. They span 4 kJ/mol, or 8% of ωB97M-V's.", "its_parts_kJ_per_mol": {"ωB97M-V electronic energy": 40.2, "spin–orbit shift": 0.0, "PBE0-D3(BJ) zero-point energy": 11.9, "heating to 298 K": -6.1}, "PBE0-D3(BJ)_entropy_at_298_K_J_per_mol_K": -179, "ωB97M-V_Gibbs_energy_at_1_bar_kJ_per_mol": {"298 K": 99, "500 K": 134, "700 K": 169}, "D3(BJ)_dispersion's_part_of_PBE0's_value_kJ_per_mol": -21.5}, "saddle_in_PBE0-D3(BJ)": {"imaginary_wavenumber_cm⁻¹": 228, "breaking": [{"bond": "Si–H", "length_Å": 1.61, "order": 0.55}, {"bond": "Ti–O", "length_Å": 2.013, "order": 0.47}], "forming": [{"bond": "Ti–H", "length_Å": 1.916, "order": 0.25}, {"bond": "O–Si", "length_Å": 1.828, "order": 0.44}], "moving_hydrogen's_intrinsic_charge_e": -0.24, "centre's_intrinsic_charge_e": 1.39, "atoms_Å": "Ti 0.000 0.000 0.000; C 0.333 0.132 -2.373; C 1.443 -0.558 -1.833; C 2.136 0.324 -0.987; C 1.446 1.553 -0.980; C 0.336 1.436 -1.845; H -0.403 -0.285 -3.041; H 1.686 -1.593 -2.017; H 2.997 0.083 -0.383; H 1.700 2.416 -0.385; H -0.400 2.200 -2.038; C -2.726 1.306 -0.097; O -1.493 0.913 0.408; H -2.612 2.141 -0.798; H -3.372 1.637 0.722; H -3.219 0.479 -0.620; C 0.969 -2.760 1.123; O 0.028 -1.963 0.442; H 1.723 -3.135 0.425; H 0.457 -3.611 1.578; H 1.458 -2.164 1.892; C 0.251 0.240 2.831; O 0.870 0.324 1.581; H 0.977 0.480 3.614; H -0.142 -0.767 3.027; H -0.588 0.942 2.897; Si -1.331 -2.620 -0.589; H -1.350 -1.037 -0.881; H -1.511 -3.706 0.441; H -0.556 -3.148 -1.747; H -2.764 -2.596 -1.084"}}, "rates": {"method": "Transition-state theory for this one path, with no tunnelling or recrossing, for a free precursor molecule in 100 Pa of the co-reactant. It's capped where the step or its reverse would outrun the collisions of hard spheres 5 Å across. It's the forward rate alone, in the high-pressure limit, so a small molecule at a reactor's pressure can be far slower, and a surface far faster. The rates aren't checked against measurements, and an error of 10 kJ/mol changes one 8-fold at 300 °C. The methods share their entropies, whose error can be tenfold too, and isn't in the spread.", "200 °C": {"log10_of_the_rate_per_s": {"ωB97M-V": -4.3, "PBE0-D3(BJ)": -3.9, "r²SCAN-D4": -4.2, "ωB97M(2)": -4.1, "CCSD(T)": -3.9}, "spread_across_methods_in_powers_of_ten": 0.4, "in_ωB97M-V": {"set_by": "the saddle", "ΔH_kJ_per_mol": 46, "log10_of_the_prefactor_of_exp(−ΔH/RT)_per_s": 0.7}}, "300 °C": {"log10_of_the_rate_per_s": {"ωB97M-V": -3.3, "PBE0-D3(BJ)": -3.0, "r²SCAN-D4": -3.2, "ωB97M(2)": -3.1, "CCSD(T)": -3.0}, "spread_across_methods_in_powers_of_ten": 0.3, "in_ωB97M-V": {"set_by": "the saddle", "ΔH_kJ_per_mol": 46, "log10_of_the_prefactor_of_exp(−ΔH/RT)_per_s": 0.9}}, "400 °C": {"log10_of_the_rate_per_s": {"ωB97M-V": -2.6, "PBE0-D3(BJ)": -2.3, "r²SCAN-D4": -2.5, "ωB97M(2)": -2.4, "CCSD(T)": -2.3}, "spread_across_methods_in_powers_of_ten": 0.3, "in_ωB97M-V": {"set_by": "the saddle", "ΔH_kJ_per_mol": 47, "log10_of_the_prefactor_of_exp(−ΔH/RT)_per_s": 1.0}}}, "species": [{"species": "TiCp(OMe)3", "name": "(cyclopentadienyl)trimethoxotitanium", "formula": "C8H14O3Ti", "spin": "singlet", "starts_relaxed": {"by the learned potential": 32, "by DFT, until clearly higher": 3}, "in_PBE0-D3(BJ)": {"bonds_to_the_centre": [{"ligand": "Cp", "count": 1, "binds": "by 5 of its 5 possible donor atoms", "distances_Å": {"Ti–C": [2.373, 2.377, 2.378, 2.394, 2.395]}, "sum_of_those_bonds'_orders": 1.08, "ligand's_intrinsic_charge_e": -0.35}, {"ligand": "OMe", "count": 2, "distances_Å": {"Ti–O": 1.797}, "bond_order": 0.99, "relaxed_force_constant_N_per_m": 343, "ligand's_intrinsic_charge_e": -0.34}, {"ligand": "OMe", "count": 1, "distances_Å": {"Ti–O": 1.812}, "bond_order": 0.95, "relaxed_force_constant_N_per_m": 296, "ligand's_intrinsic_charge_e": -0.37}], "angles_degrees": {"Cp–Ti–O": [114, 115], "O–Ti–O": [103, 104, 106]}, "centre's_charge_e": {"intrinsic": 1.43, "Bader": 2.19}, "dipole_moment_D": 1.84, "highest_filled_level_eV": -6.84, "orbital_gap_eV": 6.23, "zero_point_energy_kJ_per_mol": 551.2, "entropy_at_298_K_J_per_mol_K": 526, "strongest_harmonic_infrared_bands_[cm⁻¹,km/mol]": [[828, 175], [1164, 228], [1189, 263], [1200, 642], [2984, 276]], "atoms_Å": "Ti 0.000 0.000 0.000; C -1.685 -0.288 1.652; C -1.813 -1.350 0.737; C -2.171 -0.810 -0.513; C -2.291 0.590 -0.363; C -1.992 0.911 0.969; H -1.383 -0.371 2.685; H -1.613 -2.390 0.940; H -2.302 -1.366 -1.429; H -2.526 1.293 -1.147; H -1.959 1.905 1.388; C -0.161 0.617 -3.009; O 0.304 0.386 -1.728; H 0.024 1.656 -3.305; H -1.239 0.426 -3.092; H 0.353 -0.037 -3.722; C 0.858 2.223 1.946; O 0.867 1.266 0.948; H 0.134 1.983 2.735; H 0.606 3.210 1.541; H 1.848 2.292 2.409; C 1.429 -2.254 1.358; O 1.006 -1.479 0.290; H 2.120 -3.027 1.005; H 1.951 -1.648 2.109; H 0.588 -2.756 1.855"}}, {"species": "SiH4", "name": "silane", "formula": "H4Si", "smiles": "[SiH4]", "spin": "singlet"}, {"species": "TiCpH(OMe)2", "name": "(cyclopentadienyl)hydridodimethoxotitanium", "formula": "C7H12O2Ti", "spin": "singlet", "starts_relaxed": {"by the learned potential": 32, "by DFT, until clearly higher": 2}, "in_PBE0-D3(BJ)": {"bonds_to_the_centre": [{"ligand": "Cp", "count": 1, "binds": "by 5 of its 5 possible donor atoms", "distances_Å": {"Ti–C": [2.35, 2.35, 2.365, 2.365, 2.367]}, "sum_of_those_bonds'_orders": 1.13, "ligand's_intrinsic_charge_e": -0.33}, {"ligand": "H", "count": 1, "distances_Å": {"Ti–H": 1.69}, "bond_order": 0.82, "relaxed_force_constant_N_per_m": 171, "ligand's_intrinsic_charge_e": -0.27}, {"ligand": "OMe", "count": 2, "distances_Å": {"Ti–O": 1.784}, "bond_order": 1.04, "relaxed_force_constant_N_per_m": 367, "ligand's_intrinsic_charge_e": -0.33}], "angles_degrees": {"Cp–Ti–H": [103], "Cp–Ti–O": [119], "H–Ti–O": [101], "O–Ti–O": [109]}, "centre's_charge_e": {"intrinsic": 1.25, "Bader": 2.03}, "dipole_moment_D": 2.06, "highest_filled_level_eV": -7.2, "orbital_gap_eV": 6.29, "zero_point_energy_kJ_per_mol": 460.7, "entropy_at_298_K_J_per_mol_K": 454, "strongest_harmonic_infrared_bands_[cm⁻¹,km/mol]": [[834, 183], [1204, 708], [1228, 161], [1734, 228], [2998, 201]], "atoms_Å": "Ti 0.000 0.000 0.000; C -0.507 2.103 0.919; C -1.735 1.459 0.676; C -1.803 0.316 1.501; C -0.618 0.267 2.267; C 0.184 1.365 1.904; H -0.142 2.987 0.418; H -2.473 1.755 -0.054; H -2.616 -0.389 1.544; H -0.352 -0.509 2.969; H 1.169 1.587 2.287; H -1.079 -1.283 -0.206; C 2.472 -1.361 1.241; O 1.511 -0.871 0.372; H 3.469 -1.025 0.937; H 2.463 -2.455 1.235; H 2.293 -1.024 2.270; C -0.252 1.555 -2.651; O 0.090 0.651 -1.658; H -0.878 2.365 -2.258; H 0.648 1.997 -3.091; H -0.808 1.049 -3.446"}}, {"species": "SiH3(OMe)", "name": "methoxysilane", "formula": "CH6OSi", "spin": "singlet", "starts_relaxed": {"by the learned potential": 16, "by DFT, until clearly higher": 1}, "in_PBE0-D3(BJ)": {"bonds_to_the_centre": [{"ligand": "H", "count": 2, "distances_Å": {"Si–H": 1.489}, "bond_order": 0.91, "relaxed_force_constant_N_per_m": 276, "ligand's_intrinsic_charge_e": -0.16}, {"ligand": "H", "count": 1, "distances_Å": {"Si–H": 1.479}, "bond_order": 0.95, "relaxed_force_constant_N_per_m": 291, "ligand's_intrinsic_charge_e": -0.13}, {"ligand": "OMe", "count": 1, "distances_Å": {"Si–O": 1.642}, "bond_order": 0.79, "relaxed_force_constant_N_per_m": 468, "ligand's_intrinsic_charge_e": -0.45}], "angles_degrees": {"H–Si–H": [108, 110], "H–Si–O": [107, 111]}, "centre's_charge_e": {"intrinsic": 0.91, "Bader": 2.86}, "dipole_moment_D": 1.08, "highest_filled_level_eV": -8.21, "orbital_gap_eV": 8.01, "zero_point_energy_kJ_per_mol": 175.9, "entropy_at_298_K_J_per_mol_K": 297, "strongest_harmonic_infrared_bands_[cm⁻¹,km/mol]": [[953, 134], [974, 188], [1150, 164], [2197, 238], [2254, 102]], "atoms_Å": "Si 0.000 0.000 0.000; H -0.521 1.389 -0.130; H 0.545 -0.158 1.377; H 1.055 -0.252 -1.005; C -2.361 -1.144 0.496; O -1.189 -1.097 -0.285; H -2.133 -1.347 1.548; H -2.991 -1.948 0.117; H -2.921 -0.204 0.435"}}], "run_times": ["search over shapes, conformers and spins, with the learned potential OrbMol-v2, 4 runs (5 to 26 atoms): 10 to 173 s each on 4 vCPUs (AMD EPYC).", "PBE0-D3(BJ) relaxations and vibrations, in the DFT code (26 atoms): 368 s on 16 vCPUs (AMD EPYC).", "single points in four functionals, with PBE0's charges and bond orders, in the DFT code, 2 runs (26 to 31 atoms): 86 to 142 s each on 16 vCPUs (AMD EPYC).", "PBE0-D3(BJ) relaxations and vibrations, in the DFT code, 2 runs (5 to 9 atoms): 10 to 14 s each on 4 vCPUs (AMD EPYC).", "single points in four functionals, with PBE0's charges and bond orders, in the DFT code, 2 runs (5 to 9 atoms): 12 to 21 s each on 4 vCPUs (AMD EPYC).", "PBE0-D3(BJ) relaxations and vibrations, in the DFT code (22 atoms): 382 s on 8 vCPUs (AMD EPYC).", "single points in four functionals, with PBE0's charges and bond orders, in the DFT code (22 atoms): 131 s on 8 vCPUs (AMD EPYC).", "CCSD(T) in a triple-zeta basis, and MP2 in a quadruple-zeta one, in the DFT code, 3 runs (22 to 31 atoms): 26 to 88 s each on one H200.", "CCSD(T) in a triple-zeta basis, and MP2 in a quadruple-zeta one, in the DFT code (5 atoms): 5 s on 4 vCPUs (AMD EPYC).", "CCSD(T) in a triple-zeta basis, and MP2 in a quadruple-zeta one, in the DFT code (9 atoms): 10 s on 8 vCPUs (AMD EPYC).", "search for the saddle point, with the learned potential OrbMol-v2 (31 atoms): 1,716 s on 4 vCPUs (AMD EPYC).", "PBE0-D3(BJ) saddle search and vibrations, in the DFT code (31 atoms): 186 s on 16 vCPUs (AMD EPYC)."]}